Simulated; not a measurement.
{"film": "porous organosilicate glass (SiCOH) with two methyl groups to three Si", "gas": "Ne", "method": "Plane-wave PAW DFT in VASP 6.6.1, at Γ, in fixed periodic cells with one neutral molecule or atom of the gas. The learned potential PET-MAD-S 1.6, with D3, proposed the sites and paths, and chose the optimiser's steps. Any structure here was then relaxed on r²SCAN+rVV10's own forces, with a cutoff of 400 eV and VASP's standard PAW datasets for most non-metals. Those settings also gave the vibrations, and leave multiple bonds such as N₂'s about 1% too long. Energies are single points at those structures, with more accurate datasets and a cutoff of 600 eV, in r²SCAN+rVV10, rev-vdW-DF2, PBE0-D3(BJ) and r²SCAN. The last lacks long-range dispersion, and any of them may prefer another site or path than the first's. Spin is assumed to be absent. Energies have no zero-point or thermal term, unless they say so.", "cells": "The film is modelled by 5 periodic cells, with no surface, which were chosen from 12 for a low energy and a wide gap. Each was built from chosen groups, with no dangling bond, by Wooten, Winer and Weaire's bond switching on our own rough springs, at a chosen 1.12 g/cm³ and around a pore about 1 nm wide, so its chemistry is assumed, and a deposited film has more defects. The learned potential PET-MAD-S 1.6 then relaxed each, with or without a brief anneal, and kept whichever of 50 or more local disturbances lowered it, and r²SCAN+rVV10 relaxed it to zero stress. This case tried 5 of them, with their atoms relaxed again in VASP.", "check_against_measurements": "This case has no verdict of its own. r²SCAN+rVV10's medians, with zero-point energy, were compared with measurements by marks that were set beforehand. For He, Ne, H₂, O₂, Ar and N₂ in plain, melt-quenched amorphous SiO₂ they're 0.07 eV from silica glass's heats of solution on average, and five bind too strongly. That passes the mark of 0.1 eV, but is 64% of their mean size, so it shows little more than that they're small. SiO₂ of ordinary density that was built by bond switching does the same.", "known_errors": "These are in r²SCAN+rVV10, with percentages of the values' mean size. A case's cells scatter by 0.12 eV (33%) on average, as a standard deviation, so a median of five is itself rough. In cells of 22 films, nearly all of light elements, eight k-points, relaxing at the final settings, or single points in a second code (our DFT code) each moved the value by at most 0.006 eV (under 2%) on average, as did eight copies of the cell with one molecule, in the learned potential. A harder search from another seed found a site more than 0.05 eV lower in 1 of 30 cells, by 0.38 eV (57% of that one).", "film_alone": {"atoms_in_a_cell": {"Si": 27, "C": 18, "O": 45, "H": 54}, "density_g_per_cm3": 1.32, "median_gap_at_Γ_eV": {"r²SCAN+rVV10": 6.24, "rev-vdW-DF2": 5.26, "PBE0-D3(BJ)": 7.77, "r²SCAN": 6.38}}, "definitions": "A cell's energy of solution is that of moving one molecule or atom from the vacuum to the lowest site found in that cell, and is negative where it binds. The gas has to stay whole, with no new covalent bond, though it may bind to a metal's ion, and H₂O, NH₃, HF and H₂ to any cation. The potential relaxed it from dozens of starts in each cell, and r²SCAN+rVV10 from the lowest few of those. A real film also has rare sites that cells so small lack, which could hold the first of a gas more tightly. The gas's vibrations are harmonic, with the film held. One whose force constant is negative or under 0.05 eV/Å² is listed as soft, and is raised to that wherever it's used. The film's strain energy is that of its atoms as they stand, with the gas taken away, minus the relaxed film's. Two of the film's atoms count as bonded up to 0.33 Å beyond their covalent radii's sum, but not a metal to a metal, Si or Ge, nor two cations that only share an edge. A bond is listed as broken or made only if their distance also changes by more than 0.5 Å.", "cells_with_a_value": 5, "median_energy_of_solution_eV": {"r²SCAN+rVV10": -0.11, "rev-vdW-DF2": -0.08, "PBE0-D3(BJ)": -0.07, "r²SCAN": -0.05}, "methods_with_dispersion_agree": {"on_the_sign": true, "spread_eV": 0.04, "as_a_percent_of_r²SCAN+rVV10's": 36}, "r²SCAN+rVV10's_median_with_the_gas's_zero-point_energy_eV": -0.11, "by_cell": {"cell 1": {"energy_above_the_free_gas_eV": {"r²SCAN+rVV10": -0.14, "rev-vdW-DF2": -0.08, "PBE0-D3(BJ)": -0.06, "r²SCAN": -0.06}, "r²SCAN+rVV10": {"zero-point_energy_above_the_free_gas's_eV": 0.01, "gas's_wavenumbers_per_cm": [30, 60, 70], "nearest_contacts_Å": "Ne···H 2.83, Ne···H 2.87, Ne···O 3.01, Ne···O 3.08, Ne···O 3.14, Ne···O 3.17", "gas's_Bader_charge": -0.02, "from_its_centre_to_the_untouched_film's_nearest_atom_Å": 2.82, "film's_largest_move_Å": "H 0.06", "film's_strain_energy_eV": 0.0, "film's_bonds_changed": "none", "film's_atoms_within_4_Å_of_that_centre": "H -1.47 2.31 0.73; H -2.61 0.27 -1.15; O 1.92 1.74 1.53; O -0.46 -1.27 -2.77; O 1.06 -2.82 0.91; O 2.19 -0.83 2.13; O -0.27 1.36 -2.85; O 2.08 -1.24 -2.11; Si -1.24 0.10 -3.17; Si 0.86 -2.17 -2.63; C -2.80 0.24 -2.23; Si 2.31 0.67 2.70; Si 2.50 -2.23 1.38; O 0.56 -3.38 -1.62; O 2.19 2.12 -2.27; C -2.40 2.88 0.67; H -1.94 -3.33 0.27; O 0.97 3.74 0.16; O 3.73 0.47 -0.94; Si 3.50 -1.09 -1.32; H -2.90 2.63 -0.27; O 3.43 -1.95 0.06; Si 0.40 -3.92 -0.08"}}, "cell 2": {"energy_above_the_free_gas_eV": {"r²SCAN+rVV10": -0.1, "rev-vdW-DF2": -0.08, "PBE0-D3(BJ)": -0.07, "r²SCAN": -0.04}, "r²SCAN+rVV10": {"zero-point_energy_above_the_free_gas's_eV": 0.01, "gas's_wavenumbers_per_cm": ["soft", "soft", 50], "nearest_contacts_Å": "Ne···H 2.54, Ne···H 2.92, Ne···H 3.01, Ne···O 3.31, Ne···O 3.33, Ne···H 3.42", "gas's_Bader_charge": -0.01, "from_its_centre_to_the_untouched_film's_nearest_atom_Å": 2.46, "film's_largest_move_Å": "H 0.08", "film's_strain_energy_eV": 0.0, "film's_bonds_changed": "none", "film's_atoms_within_4_Å_of_that_centre": "H 1.82 1.13 -1.36; H -1.79 1.88 1.33; H 0.71 2.92 0.00; O 2.94 1.08 1.05; O 0.99 1.66 2.71; H -2.28 -1.04 -2.33; C 2.63 0.99 -2.08; H -0.30 -3.24 -1.51; O 2.43 -1.88 -1.95; Si 2.20 2.30 1.82; O -0.47 1.22 -3.48; H -3.28 1.83 0.37; C 1.45 3.46 0.61; C -2.73 2.40 1.12; H -2.85 -1.08 2.40; O 0.60 -1.16 -3.67; H 2.21 1.07 -3.08; H -1.26 3.45 -1.50; Si 3.47 -0.63 -1.84"}}, "cell 3": {"energy_above_the_free_gas_eV": {"r²SCAN+rVV10": -0.12, "rev-vdW-DF2": -0.09, "PBE0-D3(BJ)": -0.07, "r²SCAN": -0.05}, "r²SCAN+rVV10": {"zero-point_energy_above_the_free_gas's_eV": 0.01, "gas's_wavenumbers_per_cm": [30, 30, 60], "nearest_contacts_Å": "Ne···H 2.75, Ne···H 2.77, Ne···H 2.95, Ne···O 3.20, Ne···O 3.21, Ne···H 3.22", "gas's_Bader_charge": -0.01, "from_its_centre_to_the_untouched_film's_nearest_atom_Å": 2.69, "film's_largest_move_Å": "H 1.80", "film's_strain_energy_eV": 0.0, "film's_bonds_changed": "none", "film's_atoms_within_4_Å_of_that_centre": "H 1.06 -2.34 -0.98; H 1.23 2.07 1.37; H -2.16 -0.98 1.75; O -1.99 2.49 0.27; O -0.07 2.82 -1.53; H -0.79 -1.43 2.78; H 1.67 0.93 2.64; O -2.01 -2.25 -1.30; H -0.69 1.74 2.86; C 1.90 1.91 2.21; Si -1.67 2.82 -1.29; H 2.92 -0.90 -1.76; C -1.83 -1.65 2.55; C 0.66 -3.24 -1.46; O -2.33 1.68 -2.21; Si -1.07 -3.53 -0.91; O -1.12 -3.73 0.70"}}, "cell 4": {"energy_above_the_free_gas_eV": {"r²SCAN+rVV10": -0.1, "rev-vdW-DF2": -0.06, "PBE0-D3(BJ)": -0.05, "r²SCAN": -0.05}, "r²SCAN+rVV10": {"zero-point_energy_above_the_free_gas's_eV": 0.01, "gas's_wavenumbers_per_cm": [40, 50, 50], "nearest_contacts_Å": "Ne···H 2.98, Ne···H 2.99, Ne···O 3.02, Ne···H 3.08, Ne···O 3.09, Ne···H 3.13", "gas's_Bader_charge": -0.01, "from_its_centre_to_the_untouched_film's_nearest_atom_Å": 2.98, "film's_largest_move_Å": "O 0.04", "film's_strain_energy_eV": 0.0, "film's_bonds_changed": "none", "film's_atoms_within_4_Å_of_that_centre": "H -0.60 2.19 1.93; H -2.09 2.06 -0.59; O 2.42 1.76 -0.40; H 2.81 -1.22 0.30; O -1.05 0.36 -2.88; H -0.24 0.83 3.01; H -3.02 0.56 -0.63; H 1.07 1.87 2.41; C 0.03 1.86 2.77; O 1.31 -0.75 -3.09; C -2.89 1.53 -1.12; O 1.15 1.84 -2.74; H 2.99 -0.28 1.79; Si 0.45 0.57 -3.43; Si 1.75 2.70 -1.54; C 3.47 -0.54 0.85; O 0.56 3.56 -0.87; Si 3.81 0.96 -0.16; Si -2.37 1.34 -2.87"}}, "cell 5": {"energy_above_the_free_gas_eV": {"r²SCAN+rVV10": -0.11, "rev-vdW-DF2": -0.08, "PBE0-D3(BJ)": -0.07, "r²SCAN": -0.05}, "r²SCAN+rVV10": {"zero-point_energy_above_the_free_gas's_eV": 0.01, "gas's_wavenumbers_per_cm": ["soft", 50, 50], "nearest_contacts_Å": "Ne···H 2.99, Ne···H 3.03, Ne···O 3.04, Ne···O 3.12, Ne···O 3.25, Ne···H 3.27", "gas's_Bader_charge": -0.01, "from_its_centre_to_the_untouched_film's_nearest_atom_Å": 3.0, "film's_largest_move_Å": "O 0.03", "film's_strain_energy_eV": 0.0, "film's_bonds_changed": "none", "film's_atoms_within_4_Å_of_that_centre": "H -1.52 2.56 -0.35; H -1.24 -0.06 2.76; O -0.93 -0.93 -2.74; O 2.90 -0.66 -0.94; O 2.28 -1.90 1.33; H -2.74 1.47 -1.01; H 0.24 -0.90 3.23; O 1.47 0.01 -3.08; Si -0.06 0.21 -3.51; O -0.54 1.69 -3.09; C -2.34 2.49 -1.08; C -0.79 -0.69 3.53; Si 3.49 -1.17 0.49; Si 2.65 -0.94 -2.53; O 0.17 -3.53 1.60; H 3.40 0.99 1.63; H -0.39 3.81 0.96"}}}, "run_times": ["r²SCAN+rVV10 relaxation and vibrations of the free gas, in VASP (1 atoms): 50 s on 16 vCPUs (AMD EPYC).", "single points in r²SCAN+rVV10, then rev-vdW-DF2, then r²SCAN, then PBE0-D3(BJ), in VASP, 16 runs (1 to 145 atoms): 209 to 2,367 s each on 16 vCPUs (AMD EPYC, Intel Xeon).", "r²SCAN+rVV10 relaxation of the film alone, in VASP, 5 runs (144 atoms): 348 to 709 s each on 16 vCPUs (AMD EPYC, Intel Xeon).", "the search for sites and paths with the learned potential PET-MAD-S 1.6, 5 runs (145 atoms): 832 to 2,174 s each on 16 vCPUs (AMD EPYC, Intel Xeon).", "r²SCAN+rVV10 relaxation of the gas at a site, in VASP, 20 runs (145 atoms): 225 to 794 s each on 16 vCPUs (AMD EPYC, Intel Xeon).", "r²SCAN+rVV10 search for the saddle at a top, in VASP, 81 runs (145 atoms): 379 to 3,834 s each on 16 vCPUs (AMD EPYC, Intel Xeon).", "r²SCAN+rVV10 relaxations from both sides of the highest top, in VASP, 6 runs (145 atoms): 790 to 2,402 s each on 16 vCPUs (AMD EPYC, Intel Xeon).", "single points in r²SCAN+rVV10, in VASP, 10 runs (144 atoms): 349 to 926 s each on 16 vCPUs (AMD EPYC, Intel Xeon).", "r²SCAN+rVV10 vibrations of the gas in the held film, in VASP, 10 runs (145 atoms): 475 to 862 s each on 16 vCPUs (AMD EPYC, Intel Xeon)."]}